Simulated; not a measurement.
{"formula": "Pd8PtBi2", "space_group": "Immm", "property": "electric field gradients and quadrupole couplings", "method": {"name": "r²SCAN", "program": "our DFT code", "known_error": "These runs use's own PAW data, which differ from the ground state's."}, "notes": ["Spin–orbit coupling is left out, which can move the gradients at and beside Pt and Bi. In our tests it moved some heavy elements' by next to nothing, and Bi's in Bi₂Se₃ by over half.", "We haven't compared a gradient at Pt with measurement, so the known error doesn't cover it."], "caution": "Some of these results are doubtful; see the notes after them.", "structure": {"cell": {"a": 4.082, "b": 7.952, "c": 11.7}, "sites": [["Pd", "4g", 0, 0.2464, 0], ["Pd", "4i", 0, 0, 0.1654], ["Pd", "8l", 0, 0.2483, 0.3396], ["Pt", "2b", 0, 0.5, 0.5], ["Bi", "4j", 0.5, 0, 0.3378]], "relaxed_in": "r²SCAN", "starting_structure": "a calculated one from the Alexandria database"}, "values": {"sites": {"Pd1": {"Vzz_1e21_V_per_m2": -4.87, "asymmetry": 0.89, "isotope": "105Pd", "quadrupole_coupling_size_MHz": 77.7, "highest_NQR_line_MHz": 20.9}, "Pd2": {"Vzz_1e21_V_per_m2": -3.13, "asymmetry": 0.54, "isotope": "105Pd", "quadrupole_coupling_size_MHz": 49.9, "highest_NQR_line_MHz": 14.2}, "Pd3": {"Vzz_1e21_V_per_m2": 5.17, "asymmetry": 0.64, "isotope": "105Pd", "quadrupole_coupling_size_MHz": 82.5, "highest_NQR_line_MHz": 23.2}, "Pt": {"Vzz_1e21_V_per_m2": 2.35, "asymmetry": 0.06}, "Bi": {"Vzz_1e21_V_per_m2": -11.9, "asymmetry": 0.4, "Vzz_axis": "along b", "isotope": "209Bi", "quadrupole_coupling_size_MHz": 122, "highest_NQR_line_MHz": 20.0}}}, "ground_state": {"method": "r²SCAN", "program": "our DFT code", "energy_above_hull_meV_per_atom": 21, "magnetic_order": "none"}, "notes_on_the_results": {"notes": ["The gradients are for atoms at rest. Vzz is the tensor's principal value of largest size. A coupling is the size of eQVzz/h, for the isotope's tabulated quadrupole moment Q (Stone, IAEA, INDC(NDS)-0833, 2021, and for Bi arXiv:2503.19488). A site's number counts its element's sites in the structure's order.", "By Löwdin's projections in our DFT code, Bi's p orbital along the axis of Vzz holds 1.05 electrons, and the two across it 1.00 each on average. These counts move charge from anions to cations, so they compare only between sites with like neighbours, and to about 0.03 electron. In our tests an imbalance of under 0.2 electron followed the gradient poorly.", "The gradient at Pd1, Pd2, Pd3 and Pt is what is left of large parts that cancel. In our repeats of gradients over 0.3 × 10²¹ V/m² that passed our other checks, our DFT code's and VASP's sizes differed by over a quarter at 3 of 36 sites of Pd.", "At Pd1, Pd2, Pd3 and Pt, a coarser mesh of k-points may change the gradient by up to a quarter, or by 0.04 × 10²¹ V/m² where it is small.", "Where the asymmetry is near 1, Vzz's sign and axis say little."]}, "run_times": {"this_property": ["Our DFT code, r²SCAN single point with electric field gradients (11 atoms, 1,080 k-points): 5.5 min on 4 vCPUs (Intel Xeon).", "Our DFT code, r²SCAN single point with electric field gradients on a coarser k-mesh as a check (11 atoms, 540 k-points): 77 s on 4 vCPUs (Intel Xeon).", "Our DFT code, r²SCAN single point (11 atoms, 540 k-points): 20 s on 16 vCPUs (AMD EPYC).", "Together these used 32 vCPU-minutes."]}}